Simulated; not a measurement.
{"formula": "Cr3SeI7", "space_group": "P3m1", "property": "magnetic ground state among collinear orders", "method": {"name": "r²SCAN+U+rVV10 (U = 1 eV on Cr)", "program": "dft", "known_error": "On oxides and halides with a U in our tests, it told rightly whether a magnet has a net moment or is an antiferromagnet in 158 of 184, missed measured ordered moments by 0.3 μB on average, and gave an order to 10 of 11 that really have none. Its competing phases and elements may have used any of our builds. Put on one zero, their energies agreed within 0.13 meV per atom in nine of ten, but about one magnetic run in fifty ended in another state."}, "notes": ["The moments are spins alone, and a site's is that within a sphere whose radius is about 0.4 of its atom's shortest bond.", "A label such as I1 counts that element's sites, in the structure's order.", "The values with spin–orbit coupling rest on a further run, with no atom moved and the spins started along c. All the others leave it out.", "In our tests on five chlorides and bromides, the gap in r²SCAN with a U was up to 1.5 eV too narrow.", "With spin–orbit coupling a gap in r²SCAN+U+rVV10 is usually too narrow, so it needn't be nearer the real one than the gap without."], "caution": "Some of these results are doubtful; see the notes after them.", "structure": {"cell": {"a": 7.837, "c": 6.524}, "sites": [["Cr", "3d", 0.1604, 0.8396, 0], ["Se", "1a", 0, 0, 0.1959], ["I", "1b", "1/3", "2/3", 0.7588], ["I", "3d", 0.4984, 0.5016, 0.2363], ["I", "3d", 0.8366, 0.1634, 0.7512]], "relaxed_in": "r²SCAN+U+rVV10 (U = 1 eV on Cr)", "starting_structure": "a calculated one, made by putting other elements into a structure from the Materials Project or the Crystallography Open Database and relaxing it with the learned potential PET-OMat"}, "values": {"magnetic_order": "ferromagnetic", "kind_of_order_is_decided_in_this_method": true, "net_moment_μB_per_formula_unit": 9.0, "magnetisation_T": 0.3, "site_moments_μB": {"Cr": 3.11, "Se": -0.26, "I1": -0.09, "I2": -0.1, "I3": -0.11}, "with_spin_orbit": {"sizes_of_spin_moments_μB": {"Cr": 3.12, "Se": 0.26}, "net_spin_moment_μB_per_formula_unit": 9.05}, "without_it_on_the_same_k_points": {"sizes_of_spin_moments_μB": {"Cr": 3.11, "Se": 0.26}, "net_spin_moment_μB_per_formula_unit": 9.0}, "list_of_orders": [{"order": "parallel spins", "energy_meV_per_magnetic_atom": 0}, {"order": "spins opposed in none of the Cr–Cr pairs at 3.77 Å, none at 4.07 Å and all at 6.52 Å", "energy_meV_per_magnetic_atom": 1.2}, {"order": "spins opposed in none of the Cr–Cr pairs at 3.77 Å, 2/3 at 4.07 Å and none at 6.52 Å", "energy_meV_per_magnetic_atom": 9.2}, {"order": "spins opposed in none of the Cr–Cr pairs at 3.77 Å, 2/3 at 4.07 Å and all at 6.52 Å", "energy_meV_per_magnetic_atom": 11.7}]}, "ground_state": {"method": "r²SCAN+U+rVV10", "program": "dft", "energy_above_hull_meV_per_atom": 28}, "notes_on_the_results": {"notes": ["By their coarse meshes of k-points, the list's energies can be several meV off.", "This is the lowest state found from 13 collinear starts. The list's distances and energies, per Cr, are from rougher runs with fewer k-points, on the structure relaxed from parallel spins. With the two compared states relaxed and with the full k-points, the best other state lies 1.2 meV per Cr higher. The list leaves out further states, from +39 up."]}}